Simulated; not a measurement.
{"formula": "YBSe3", "space_group": "P2_1/c", "property": "band gap", "method": {"name": "HSE06, without phonons or spin–orbit coupling, but for the values that name the coupling", "program": "dft", "known_error": "In our tests on 150 semiconductors to which it gave 1 to 4 eV, HSE06 missed the measured gap by 0.3 eV on average, and was up to about 1 eV too narrow in ionic ones."}, "notes": ["HSE06's band edges were sought on its k-mesh, at points where the ground state's bands lie at or near their edges, and where its own levels pointed to a narrower gap. So a place that symmetry doesn't fix is usually taken from those bands, and is only rough.", "Coordinates of k are in the reciprocal axes of the conventional cell."], "structure": {"cell": {"a": 6.595, "b": 7.453, "c": 10.997, "beta": 123.95}, "sites": [["Y", "4e", 0.2046, 0.1284, 0.2469], ["B", "4e", 0.1975, 0.65, 0.0933], ["Se", "4e", 0.0671, 0.1955, 0.9327], ["Se", "4e", 0.2737, 0.6873, 0.9474], ["Se", "4e", 0.3929, 0.0091, 0.7592]], "relaxed_in": "r²SCAN", "starting_structure": "a calculated one from the Alexandria database"}, "values": {"band_gap_eV": 2.27, "gap_type": "indirect", "valence_top_at": "near k = (0.29, 0, 0.05)", "conduction_bottom_at": "near k = (0.5, 0.46, 0)", "least_direct_gap_eV": 2.43, "least_direct_gap_at": "near k = (0.45, 0, −0.04)", "band_gap_with_spin_orbit_eV": 2.27}, "ground_state": {"method": "r²SCAN", "program": "dft", "energy_above_hull_meV_per_atom": 80, "band_gap_eV": 1.81, "magnetic_order": "none"}, "notes_on_the_results": {"notes": ["Spin–orbit coupling doesn't change the gap in r²SCAN on this structure, and so is taken not to change HSE06's."]}, "run_times": {"this_property": ["HSE06 single point with band energies (20 atoms, 24 k-points, bands at 7 k-points): 31 s on 16 vCPUs (AMD EPYC).", "r²SCAN+SOC single point with band energies (20 atoms, 24 k-points, with a search for the band edges over many further k-points): 27 s on 16 vCPUs (AMD EPYC).", "Together these used 15 vCPU-minutes.", "Of these, the runs added for a study of the band edges with spin–orbit coupling (methods run: r²SCAN+SOC) used 7.2 vCPU-minutes.", "A calculation may also rest on runs that weren't added for it."]}}